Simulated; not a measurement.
{"what": "The passage of one Au atom through monolayer 1H-TaS₂ with two S vacancies, one in each face and as close as they can be.", "series": ["Metals through monolayer 1H-TaS₂ with two S vacancies, one in each face and as close as they can be (the metal changes)", "Au through openings in monolayer 1H-TaS₂ (the opening changes)", "Au through sheets with two chalcogen vacancies, one in each face and as close as they can be (the sheet changes)"], "method": "Plane-wave PAW DFT in our DFT code, with a smooth cutoff about 420 eV, Gaussian smearing of 0.1 eV, a dipole correction and a search for lower electronic states at each minimum and top. Structures, and every value that names no other method, are from rev-vdW-DF2 on a shifted 2×2 k-mesh, at its own lattice constant. The values of r²SCAN+rVV10, RPBE are single points at those structures, and not their own minima or saddles. RPBE has no dispersion. In our tests r²SCAN+rVV10 made cells of this sheet magnetic with no guest, which is probably false and makes that method's values noisy. Each value under energies includes the change that rev-vdW-DF2 gave on a shifted 4×4 k-mesh. The periodic cell is neutral, with one guest, and the sheet free-standing, with no substrate, metal film or field. Energies are static, with no zero-point or thermal terms, and with collinear spin and no spin–orbit coupling.", "search": "The learned potential PET-MAD-S 1.6 proposed the structures: it dropped the atom on up to ten spots of each face (or of one, where they're alike) and put it at 16 random places in the sheet, all within 2.5 Å of the defect's middle, and relaxed 12 ways through, of which 1 had its minima relaxed in DFT. The minima and tops given here were then relaxed in rev-vdW-DF2, with every atom free and the cell fixed, the tops by a climbing elastic band. The atom was also dropped into the widest channel in rev-vdW-DF2 itself. The path is the lowest over all those hops, which may be joined through copies by symmetry. Hops that looked far lower than the highest weren't climbed. No path was tried on which the atom stays behind in place of one of the sheet's, so a lower route may exist.", "lab_check": "The barriers are unchecked, as we found no measured one for a metal's passage through a known opening. Against related measurements, mostly on supported sheets or bulk crystals, r²SCAN+rVV10 missed two of our marks. Taking a top under the free atom's energy plus 0.3 eV as passable, it gave 4 of 5 reported outcomes (3 of them inferred with DFT's help), but not the only one that was blocked, Au at bilayer silica. For K on graphene it gave a binding 46% (0.46 eV) stronger, and a height just over 7% lower, than those on graphite, against marks of 25% and 7%. It met our marks on 6 bond lengths in graphene's holes (1.2% off on average; 4 are EXAFS fits of N-doped carbon powders) and on adatoms' sites and magnetism (5 of 6 right, but not Co's site).", "known_errors": "The search can miss a lower path or minimum. A second one, with other random starts and twice the effort, moved 5 of 58 random cases' barriers by over 0.1 eV: one down by 0.4 eV (53%), and four up by 8 to 14%. Another learned potential led DFT to a barrier over 0.1 eV lower in 2 of 27 (by 4 to 5%), and to such a deeper minimum in 1 of 28 (by 7% of its binding). Cells about twice as large moved 10 barriers by 0.05 eV on average (1.5% of their mean, but 45% of the smallest), and their binding energies by up to 7%, though the cases that depend most on the k-mesh weren't among them. In 4 cases VASP, on the same structures, differed by up to 0.02 eV in the barrier (at most 8%) and up to 0.13 eV in the binding energy (29% of that one).", "definitions": "A minimum counts if the guest has pulled none of the sheet's atoms from its place and lies within 3.3 Å of the defect's axis, or else only where no other was found. A landing is the lowest such one that an atom dropped from that side relaxed into, which can lie within the sheet, or at which the proposed paths stopped at over 2.1 Å from the middle on that side, if the way from there has the same top. A barrier is the path's top over that landing, so it leaves out the energy to get away again afterwards. The binding energy is the free atom's and the empty sheet's, less that of the deepest minimum that counts, which needn't lie on the path. A height is over the sheet's middle plane, as that lies about the atom. The solid metal is fcc Au.", "empty_sheet": {"cell": "Ta16S30", "unstrained_lattice_constant_A": 3.325, "faces_are_alike": true, "widest_straight_channel_radius_to_the_nuclei_A": 1.89, "cell_moment_muB": {"rev-vdW-DF2": 0.0, "r²SCAN+rVV10": 0.42, "RPBE": 0.0}, "work_function_of_the_upper_face_eV": 5.96, "about": "This is the lowest form that was found from starts near the plain cut. One whose atoms have hopped to other sites could be lower.", "largest_move_as_the_opening_relaxed_A": 0.08}, "free_atom_moment_muB": {"rev-vdW-DF2": 1.0, "r²SCAN+rVV10": 1.0, "RPBE": 1.0}, "outcome": "In rev-vdW-DF2 the opening holds the atom 2.3 eV more tightly than the perfect sheet does, so getting away costs more than passing.", "energies": {"barrier_from_above_eV": {"rev-vdW-DF2": 1.13, "r²SCAN+rVV10": 1.04, "RPBE": 1.36}, "binding_energy_eV": {"rev-vdW-DF2": 4.06, "r²SCAN+rVV10": 4.42, "RPBE": 3.01}, "top_over_the_free_atom_eV": {"rev-vdW-DF2": -2.93, "r²SCAN+rVV10": -3.38, "RPBE": -1.66}, "deepest_minimum_over_the_solid_metal_eV": {"rev-vdW-DF2": -0.69}, "top_over_the_solid_metal_eV": {"rev-vdW-DF2": 0.44}, "deepest_minimum_over_an_adatom_on_the_perfect_sheet_eV": {"rev-vdW-DF2": -2.29, "r²SCAN+rVV10": -2.71, "RPBE": -2.08}, "top_over_an_adatom_on_the_perfect_sheet_eV": {"rev-vdW-DF2": -1.16, "r²SCAN+rVV10": -1.68, "RPBE": -0.73}}, "agreement": {"barrier_from_above": "The 3 functionals span 0.32 eV (28% of rev-vdW-DF2's value), and agree on the sign.", "binding_energy": "The 3 functionals span 1.41 eV (35% of rev-vdW-DF2's value), and agree on the sign.", "top_over_the_free_atom": "The 3 functionals span 1.72 eV (59% of rev-vdW-DF2's value), and agree on the sign."}, "rates": {"about": "log₁₀ of the passages a second of an atom at the upper landing, by Arrhenius's law with an assumed, and not calculated, attempt frequency of 10¹³ per second. It leaves out getting away on the far side, and the atom's leaving by easier ways.", "at_100_C": {"rev-vdW-DF2": -2.3, "r²SCAN+rVV10": -1.0, "RPBE": -5.4, "spread_in_decades": 4.3}, "at_400_C": {"rev-vdW-DF2": 4.5, "r²SCAN+rVV10": 5.2, "RPBE": 2.8, "spread_in_decades": 2.4}}, "landing_from_above": {"height_A": 1.51, "nearest_neighbours_A": {"Ta": [2.7, 2.7, 2.7]}, "guest_hirshfeld_moment_muB": 0.0, "guest_bader_charge_e": -0.56, "largest_move_of_a_sheet_atom_A": 0.35, "cell_moment_muB": {"rev-vdW-DF2": 0.0, "r²SCAN+rVV10": 0.77, "RPBE": 0.0}, "work_function_of_the_upper_face_eV": 5.8}, "top_of_the_path": {"height_A": 0.04, "nearest_neighbours_A": {"Ta": [2.52, 2.52, 2.52]}, "guest_hirshfeld_moment_muB": 0.0, "guest_bader_charge_e": -0.74, "largest_move_of_a_sheet_atom_A": 0.73, "cell_moment_muB": {"rev-vdW-DF2": 0.0, "r²SCAN+rVV10": 0.14, "RPBE": 0.0}, "work_function_of_the_upper_face_eV": 5.85, "energy_of_bending_the_sheet_alone_eV": 1.34}, "path": {"about": "From above to below, in rev-vdW-DF2, without the finer mesh. Energies count from the landing from above, and the images' include the smearing's entropy.", "steps": [{"minimum_eV": 0.0, "height_A": 1.51, "nearest_neighbours_A": {"Ta": [2.7, 2.7, 2.7]}}, {"hop": "climbed", "top_eV": 1.13, "images_height_A": [1.51, 1.01, 0.04, -0.64, -1.28, -1.51], "images_eV": [0.0, 0.37, 1.13, 0.79, 0.13, 0.0], "images_cell_moment_muB": [0, 0, 0, 0, 0, 0]}, {"minimum_eV": 0.0, "height_A": -1.51, "nearest_neighbours_A": {"Ta": [2.7, 2.7, 2.7]}}], "crosses_this_far_from_the_axis_A": 0.0}, "structures": {"about": "Cartesian positions in Å, from rev-vdW-DF2, of the guest and of 24 of the sheet's atoms about its way.", "cell": [[13.302, 0.0, 0.0], [-6.651, 11.52, 0.0], [0.0, 0.0, 17.0]], "empty": ["Ta -1.70 0.98 0.00", "Ta -3.27 3.82 0.00", "S -1.63 2.81 1.59", "S -1.63 2.81 -1.59", "Ta 1.66 -4.81 0.00", "Ta 0.00 -1.87 0.00", "S 1.60 -2.83 1.56", "S 1.60 -2.83 -1.56", "Ta 1.62 0.94 0.00", "S 3.25 0.03 1.56", "S 3.25 0.03 -1.56", "Ta -0.02 3.83 0.00", "S 1.65 2.81 1.55", "S 1.65 2.81 -1.55", "Ta 3.28 -1.90 0.00", "Ta 4.99 0.97 0.00", "Ta 3.32 3.88 0.00", "Ta -4.94 0.92 0.00", "S -3.25 0.01 1.59", "S -3.25 0.01 -1.59", "Ta -1.70 -4.82 0.00", "Ta -3.33 -1.90 0.00", "S -1.61 -2.83 1.55", "S -1.61 -2.83 -1.55"], "landing_from_above": ["Au 0.00 0.00 1.50", "Ta -1.92 1.11 -0.03", "Ta -3.35 3.79 0.00", "S -1.65 2.90 1.60", "S -1.64 2.88 -1.62", "Ta 1.60 -4.80 0.00", "Ta 0.00 -2.22 -0.04", "S 1.68 -2.88 1.59", "S 1.68 -2.86 -1.62", "Ta 1.92 1.11 -0.04", "S 3.33 -0.02 1.59", "S 3.32 -0.02 -1.62", "Ta 0.00 3.84 0.01", "S 1.64 2.90 1.60", "S 1.64 2.89 -1.62", "Ta 3.34 -1.93 0.01", "Ta 4.96 1.01 0.00", "Ta 3.35 3.79 0.01", "Ta -4.96 1.01 0.00", "S -3.33 -0.02 1.60", "S -3.32 -0.02 -1.62", "Ta -1.60 -4.80 0.01", "Ta -3.33 -1.92 0.01", "S -1.69 -2.87 1.60", "S -1.68 -2.86 -1.62"], "top_of_the_path": ["Au -0.03 0.02 0.04", "Ta -2.19 1.26 0.48", "Ta -3.39 3.85 0.08", "S -1.63 3.09 1.83", "S -1.67 2.80 -1.40", "Ta 1.65 -4.84 -0.03", "Ta 0.01 -2.49 -0.22", "S 1.67 -2.85 1.51", "S 1.76 -2.95 -1.75", "Ta 2.16 1.24 -0.25", "S 3.29 -0.01 1.50", "S 3.45 -0.06 -1.76", "Ta 0.00 3.88 0.04", "S 1.69 2.87 1.53", "S 1.61 3.01 -1.71", "Ta 3.37 -1.94 -0.08", "Ta 5.02 1.00 -0.04", "Ta 3.39 3.83 -0.06", "Ta -5.03 1.00 0.08", "S -3.49 -0.13 1.83", "S -3.26 0.04 -1.40", "Ta -1.62 -4.85 -0.05", "Ta -3.36 -1.94 0.04", "S -1.65 -2.91 1.54", "S -1.79 -2.90 -1.70"]}, "run_times": ["relaxation with rev-vdW-DF2 in our DFT code (3 atoms): 9 s on 8 vCPUs (AMD EPYC).", "starting structures, relaxed by the learned potential PET-MAD-S 1.6 (46 atoms): 27 s on 4 vCPUs (AMD EPYC).", "rev-vdW-DF2 relaxations in our DFT code, with searches for lower electronic states, 17 runs (46 to 47 atoms): 79 to 241 s each on 16 vCPUs (AMD EPYC).", "a search for resting places and paths, by the learned potential PET-MAD-S 1.6 (47 atoms): 502 s on 8 vCPUs (AMD EPYC).", "rev-vdW-DF2 climbing elastic band in our DFT code, with a search for lower electronic states at its top (47 atoms): 305 s on 16 vCPUs (AMD EPYC).", "single points in our DFT code, with searches for lower electronic states, by rev-vdW-DF2, r²SCAN+rVV10, RPBE, 4 runs (1 to 47 atoms): 34 to 1,421 s each on 16 vCPUs (AMD EPYC).", "single points in our DFT code, with searches for lower electronic states, by rev-vdW-DF2 (46 atoms): 117 s on 16 vCPUs (AMD EPYC).", "rev-vdW-DF2 relaxation of the solid metal in our DFT code (1 atoms): 13 s on 8 vCPUs (AMD EPYC)."]}